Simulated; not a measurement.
{"formula": "Sr2Mg6Zn", "space_group": "C2/m", "property": "optical response and colour of a metal", "method": {"name": "r²SCAN", "program": "dft", "known_error": "In our tests on 21 metals, its reflectance near 633 nm missed the measured one by 4 percentage points in the median, but by 19 to 28 in copper, TiN and AuAl₂, and in an earlier test by 38 in VN."}, "notes": ["The spectrum is that of independent particles, without local fields or spin–orbit coupling. The free electrons' damping isn't calculated, but taken as 0.1 eV. The transitions between bands are smeared by 0.1 eV, and their lifetimes, which would smooth peaks and dips, are left out.", "A reflectance is a flat surface's at normal incidence, and the colour is that of its mirror reflection in daylight. They and ε are means over polarisations. The film is free-standing and has that mean ε, and the sunlight is AM1.5G. The sphere is far smaller than the wavelength, and a value for a range is a mean over photon energy.", "The lowest plasmon is taken as the first energy at which ε₁ rises through zero with an ε₂ under 2, or under 5 if that zero is sharp. The strongest peak of energy loss can lie far higher. Over 8 eV ε₁ often grazes zero, so the plasmon can be many eV wide, and another zero could have counted. Its energy hasn't been tested against measurement."], "structure": {"cell": {"a": 10.539, "b": 6.66, "c": 7.142, "beta": 97.72}, "sites": [["Sr", "4i", 0.339, 0, 0.1161], ["Mg", "4i", 0.1294, 0, 0.6926], ["Mg", "8j", 0.1148, 0.2656, 0.3552], ["Zn", "2a", 0, 0, 0]], "relaxed_in": "r²SCAN", "starting_structure": "a calculated one from the Alexandria database"}, "values": {"unscreened_plasma_energy_of_free_electrons_eV": 4.16, "least_unscreened_plasma_energy_over_polarisations_eV": 3.9, "polarisation_of_plasmon_and_onset": "in the direction in which the crystal conducts best", "lowest_plasmon_eV": 9.98, "interband_onset_eV": null, "reflectance_percent": {"450 nm": 69, "550 nm": 72, "633 nm": 76, "650 nm": 76}, "permittivity_at_633_nm": {"ε1": -15, "ε2": 11}, "interband_ε2": {"0.5 eV": 115, "0.75 eV": 75, "1 eV": 40, "1.25 eV": 27, "1.5 eV": 19, "2 eV": 10, "3 eV": 5.6, "5 eV": 1.6}, "plasmonic_quality_−ε1/ε2_at_633_nm": 1.3, "colour_CIELAB": {"L*": 88, "a*": 1, "b*": 3, "C*": 3}, "sunlight_absorbed_by_an_opaque_piece_percent": 23, "daylight_through_a_10_nm_film_percent": 34, "width_of_hyperbolic_range_eV": 0.0, "absorption_of_a_small_sphere_in_water_um2_per_um3": {"400 to 700 nm": 21, "700 to 1350 nm": 3.2}, "mean_interband_ε2_from_800_to_2500_nm": 50}, "ground_state": {"method": "r²SCAN", "program": "dft", "energy_above_hull_meV_per_atom": 75, "magnetic_order": "none"}, "notes_on_the_results": {"notes": ["The free electrons' plasma energy is 4.16 eV (4.4 along b, 4.2 along c and 3.9 perpendicular to the bc plane). The plasmon is given for light polarised in the direction in which the crystal conducts best. With the transitions between bands, the lowest plasmon lies at 9.98 eV, where that polarisation's ε₁ rises through zero and ε₂, with the free electrons' part, is 0.20.", "For light polarised in the direction in which the crystal conducts best, the ε₂ of the transitions between bands is already over 1 at 0.3 eV, the lowest energy that is looked at, so no onset is given. A clear window, in which it stays under 1 just above the plasmon, is looked for only where the plasmon lies under 5 eV.", "The absorption of a small sphere of it in water has no strong, clear peak between 0.5 and 5 eV, but rises to 279 μm² per μm³ by 5 eV. The sphere's plasmon needs ε₁ near −3.5 and a small ε₂."]}, "run_times": {"this_property": ["r²SCAN single point with independent-particle optics (9 atoms, 245 k-points, 126 bands, k·p interpolation between the k-points): 3.0 min on 4 vCPUs (Intel Xeon)."]}}